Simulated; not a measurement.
{"film": "amorphous InGaZnO₄ (cooled at 3 K/ps)", "defect": "an oxygen vacancy", "method": "Plane-wave PAW DFT in VASP 6.6.1, with the potentials In_d, Ga_d_GW, Zn, O and H, at 450 eV, in a periodic amorphous cell of about 72 metal atoms, made self-consistent at the one k-point (¼, ¼, ¼). Each run begins with a rough one in PBEsol, which in a charged cell gives a BRMIX warning, as it starts from neutral atoms. Every run is a single point at a structure that r²SCAN relaxed in our DFT code, in a cell that a learned potential had quenched. A defect's structure is a minimum from a search about one site. It needn't be the lowest there, nor its charge the stable one. The cell has one defect for about 100 O, and a uniform background cancels any charge. Its O are matched to the perfect film's by the least movement, which also names any vacant site, and a distance from the defect is from the nearest of that site and its H. r²SCAN and LAK are meta-GGAs, and HSE06 is a screened hybrid. A quadrupole coupling, as NMR sees it, is C_Q = eQV_zz/h, where V_zz is the largest principal value in size of the electric field gradient at the nucleus, with the atoms at rest and no spin. η is that tensor's asymmetry, from 0 to 1, and near 1 the sign of C_Q means little. Q is 2.85783 for ²H, −25.58 for ¹⁷O, 772 for ¹¹⁵In, 107 for ⁷¹Ga and 122 for ⁶⁷Zn, in mb (Pyykkö, Mol. Phys. 116, 1328, 2018), the last good to 8%. The cores are frozen, so their polarisation is left out. The atoms described are any H, any hydroxyl's O, the nearest metal to any H on metal and, where electrons are trapped, the nearby metal or pair of metals whose spheres gain most s electrons in r²SCAN. Beside an H, those must also match the metals that hold the electrons in our DFT code. If that leaves no O or no metal, the most changed one is added, which is that within 4 Å whose 1s level the defect moves most, up or down. In, Ga and Zn count as bonded to O within 2.65, 2.35 and 2.5 Å, and to H within 2.45, 2.2 and 2.25, and H to O within 1.3.", "film's_making": "The film is modelled by 8 cubic, periodic and stoichiometric cells of 168 atoms, with no surface and no hydrogen of their own. A learned potential cooled each from a melt, at 3 K/ps from 1,900 to 700 K, at no pressure. r²SCAN relaxed the cells to zero pressure, though a cube keeps a shear stress of about 1 GPa, and aged them: it put a vacancy (neutral, and +2) or a proton at each O, or a hydride beside each metal atom, relaxed, undid that and relaxed again, and kept any form that was over 0.04 eV lower with no O–O or metal–metal bond. A wider search can still find lower ones. A sputtered or ALD film isn't made so, and its structure may differ.", "known_errors": "Against PySCF's r²SCAN with all electrons in 11 small molecules, the gradients at In, Ga and Zn were on average 10 to 12% too small with the usual potentials, and 2 to 4% with semicore ones, which free the next s and p shells. With either they were about 4% too small at O, and 3% too large at H. In four cells of amorphous InGaZnO₄, semicore potentials raised In's by 10%, Ga's by 9% and Zn's by 4%. No value here is corrected for that. In five defects' cells with the usual potentials, a cutoff of 600 eV or four k-points moved an element's in r²SCAN by under 1% on average. No larger cell was tried, and no second code has repeated a film.", "lab_check": "Against seven measured couplings of Zn, Ga and O in crystalline oxides and hydroxides, r²SCAN's median miss was 20%, which misses our bar of 15%, LAK's 20% and HSE06's 18%. r²SCAN's were 20 to 26% too small at three Ga, 43% at the one Zn, and up to 17% too large at three O. With semicore potentials, which we tried afterwards, its median miss was 18%. We found none at In or H, or in a film.", "series": "Quadrupole couplings: oxygen vacancies in amorphous InGaZnO₄ (cooled at 3 K/ps)", "cell": {"name": "cell 8, site 166", "atoms_with_no_defect": "In24 Ga24 Zn24 O96", "side_Å": 12.8, "film's_density_g/cm³": 5.88}, "charge": "+2", "metals_about_the_vacant_site_in_the_perfect_film": "In3", "atoms_within_4_Å_of_the_defect_or_described_below,_by_their_numbers_in_this_cell,_xyz_in_Å": "the vacant site: 0.00 0.00 0.00; O 155: -0.18 -0.17 -1.64; In 12: -1.31 -1.37 -0.22; O 130: 1.09 1.90 0.49; In 16: 1.66 0.79 -1.36; In 8: -0.85 1.59 1.47; O 157: -2.11 -0.03 1.29; O 153: 0.33 -2.74 0.30; O 127: 1.83 -0.98 2.04; Ga 37: 2.23 0.87 1.74; O 72: -1.73 2.60 -0.35; O 165: 3.17 0.44 0.12; O 88: 0.65 1.15 2.95; O 90: -2.82 -0.40 -1.70; Ga 39: -1.41 -0.89 -3.04; Ga 34: 1.94 -2.62 1.20; Ga 27: 0.64 -0.62 3.49; O 146: -1.33 -2.59 -2.28; O 163: 1.11 2.64 -2.34; Ga 24: -0.58 3.32 -1.64; O 113: 2.66 -0.53 -2.69; O 139: -0.99 -1.30 3.55; In 23: -3.14 1.69 -1.61; O 137: -2.32 -3.23 0.24", "nuclei": [{"nucleus": "¹⁷O of atom 130", "is": "the most changed O within 4 Å", "neighbours_(and_how_many_O_each_metal_has)": "Ga at 1.90 Å (4 O), Ga at 1.98 Å (5 O), In at 2.20 Å (5 O), In at 2.23 Å (5 O)", "from_the_defect_Å": 2.24, "in_the_perfect_film": "Ga at 1.81 Å (4 O), Ga at 1.94 Å (5 O), In at 2.29 Å (6 O), In at 2.29 Å (6 O)", "moved_from_there_Å": 0.26, "in_the_perfect_film_in_r²SCAN": {"C_Q_MHz": -2.12, "η": 0.87}, "C_Q_MHz": {"r²SCAN": -2.19, "LAK": -2.19, "HSE06": -2.16}, "η": {"r²SCAN": 0.28, "LAK": 0.3, "HSE06": 0.28}}, {"nucleus": "¹¹⁵In of atom 8", "is": "the most changed metal within 4 Å", "neighbours": "O at 2.06, 2.06, 2.15, 2.20 and 2.26 Å; nearest metal Ga at 3.17 Å", "from_the_defect_Å": 2.33, "in_the_perfect_film": "O at 2.14, 2.15, 2.15, 2.18, 2.25 and 2.29 Å; nearest metal Ga at 3.10 Å", "moved_from_there_Å": 0.18, "in_the_perfect_film_in_r²SCAN": {"C_Q_MHz": 135, "η": 0.51}, "C_Q_MHz": {"r²SCAN": 214, "LAK": 210, "HSE06": 227}, "η": {"r²SCAN": 0.78, "LAK": 0.79, "HSE06": 0.78}}], "other_atoms_within_4_Å": {"columns": "the atom (and its neighbours), its distance from the defect in Å, C_Q in MHz in the perfect film in r²SCAN, the same here in r²SCAN, LAK and HSE06, and η here in r²SCAN", "rows": ["O 155 (In2Ga, was InGa2Zn) 1.65 4.56 6.01 5.64 6.28 0.37", "In 12 (6 O) 1.90 -365 157 155 167 0.47", "In 16 (5 O, was 6 O) 2.29 121 207 202 216 0.16", "O 157 (In2Zn, was In2Zn2) 2.47 2.21 5.84 5.51 6.11 0.07", "O 153 (In2Ga, was In2GaZn) 2.77 3.21 3.94 3.61 4.21 0.39", "O 127 (Ga3) 2.91 5.49 5.12 4.77 5.36 0.59", "Ga 37 (5 O) 2.96 -12.1 10.5 10.6 11.0 0.63", "O 72 (In2GaZn) 3.14 1.64 2.07 1.89 2.24 0.11", "O 165 (InGa2) 3.20 4.98 5.12 4.72 5.39 0.41", "O 88 (InGa2) 3.23 2.46 2.26 2.05 2.37 0.47", "O 90 (In3Ga) 3.32 1.82 2.63 2.49 2.77 0.27", "Ga 39 (5 O) 3.47 10.3 11.6 11.7 12.0 0.72", "Ga 34 (4 O) 3.48 13.2 10.3 10.3 10.6 0.69", "Ga 27 (4 O) 3.61 -20.2 -22.7 -22.8 -23.9 0.83", "O 146 (In2GaZn) 3.69 2.30 2.24 2.13 2.31 0.81", "O 163 (InGa2Zn) 3.70 -1.73 -1.65 -1.66 -1.73 0.42", "Ga 24 (5 O) 3.75 4.3 6.4 6.4 6.6 0.18", "O 113 (In2Zn2) 3.82 1.10 -1.08 -1.00 -1.18 0.42", "O 139 (InGaZn) 3.91 -4.71 -4.98 -4.69 -5.19 0.87", "In 23 (6 O) 3.92 -145 -201 -198 -211 0.96", "O 137 (In3Ga) 3.98 2.31 -1.88 -1.82 1.93 0.97"]}, "run_times": ["r²SCAN ground state, with core levels and field gradients, in VASP, 2 runs (167 to 168 atoms): 799 to 847 s each on 16 vCPUs (AMD EPYC, Intel Xeon).", "LAK ground state, with core levels and field gradients, in VASP (167 atoms): 1,337 s on 16 vCPUs (AMD EPYC).", "HSE06 ground state, with core levels and field gradients, in VASP (167 atoms): 3,074 s on 16 vCPUs (Intel Xeon)."]}